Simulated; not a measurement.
{"formula": "MgZr2Al2", "space_group": "P4/mbm", "property": "Bader charges", "method": {"name": "r²SCAN, with Bader's analysis of the density", "program": "our DFT code", "known_error": "In our tests on over 100 crystals, our DFT code's and VASP's mean charges of an element differed by 0.01 e in the median, and by about 0.3 e at most, in perchlorates, where our DFT code's match a calculation with all the electrons."}, "notes": ["A Bader charge is not an oxidation state: in a salt it's usually smaller, and in an alloy it also counts how the atoms share the space.", "Our own script averages the atoms' charges, and gives any maximum of the density on a bond between two like atoms of a non-metal or metalloid to those atoms.", "Electrons between the atoms, as in an electride, count as an atom's unless the density has a maximum there."], "caution": "Some of these results are doubtful; see the notes after them.", "values": {"mean_charges_e": {"Mg": 1.42, "Zr": 0.91, "Al": null}, "mean_basin_volumes_Å3": {"Mg": 7.5, "Zr": 19.6, "Al": 26.2}, "electrons_outside_the_atoms_per_formula_unit": null}, "structure": {"cell": {"a": 7.313, "c": 3.775}, "sites": [["Mg", "2a", 0, 0, 0], ["Zr", "4h", 0.176, 0.676, 0.5], ["Al", "4g", 0.3782, 0.8782, 0]], "relaxed_in": "r²SCAN", "starting_structure": "a calculated one from the Alexandria database"}, "ground_state": {"method": "r²SCAN", "program": "our DFT code", "energy_above_hull_meV_per_atom": 77, "magnetic_order": "none"}, "notes_on_the_results": {"notes": ["The density has maxima away from the nuclei, whose 0.41 electrons per formula unit belong to no atom.", "Some are so faint that a small change of the density could remove them. Al has −1.42 e with them and about −1.62 without, so its charge is not settled."]}, "run_times": {"this_property": ["Our DFT code, r²SCAN single point with Bader charges (10 atoms, 448 k-points): 31 s on 4 vCPUs (Intel Xeon)."]}}